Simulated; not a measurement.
{"formula": "La2S3", "space_group": "Pnma", "property": "sound speeds, the Debye temperature, and rough estimates of the thermal conductivity", "method": {"name": "Christoffel's equation for sound, starting from the crystal as relaxed in BEEF-vdW", "program": "VASP 6.6.1", "run_in": "BEEF-vdW", "by_quantity": ["Debye temperature, longitudinal speed of sound, transverse speed of sound: BEEF-vdW, from the elastic constants"], "in_general": "The elastic constants, from strained cells in the ground state's own method, give the speeds and the Debye temperature. Cahill's model gives the conductivity of a glass, and Slack's formula a rough one for the crystal, with no scattering calculated and the anharmonicity guessed from Poisson's ratio. In our test on 51 measured crystals, with r²SCAN's elastic constants, Slack's was typically off by a factor of 2.6, either way. The ground state's own program gives the stresses. Our own scripts fit the elastic constants to them, and apply the published formulas."}, "values": {"longitudinal_sound_speed_of_a_polycrystal_in_km/s": 4.74, "shear_sound_speed_of_a_polycrystal_in_km/s": 2.53, "Debye_mean_of_the_sound_speeds_in_km/s": 2.82, "highest_sound_speed_in_any_direction_in_km/s": 5.14, "lowest_sound_speed_in_any_direction_in_km/s": 2.19, "acoustic_impedance_of_a_polycrystal_in_MRayl": 23.1, "Debye_temperature_from_the_elastic_constants_in_K": 285, "least_lattice_thermal_conductivity_at_300_K_by_Cahill's_model_in_W/(m_K)": 0.59, "lattice_thermal_conductivity_at_300_K_by_Slack's_formula_in_W/(m_K)": 2.3}, "structure": {"cell": {"a": 7.662, "b": 4.172, "c": 15.977}, "sites": [["La", "4c", 0.146, 0.25, 0.2046], ["La", "4c", 0.2648, 0.25, 0.9559], ["S", "4c", 0.0123, 0.25, 0.391], ["S", "4c", 0.1467, 0.25, 0.7802], ["S", "4c", 0.3714, 0.25, 0.5672]], "relaxed_in": "BEEF-vdW", "starting_structure": "a measured one from the Crystallography Open Database"}, "notes_on_the_results": {"notes": ["Sound, from the elastic constants by VASP's BEEF-vdW: in a polycrystal 4.74 km/s lengthwise and 2.53 in shear, from a bulk modulus of 67.6 GPa, a shear modulus of 31.2 GPa and a density of 4.86 g/cm³. Its acoustic impedance is 23.1 MRayl.", "The three waves' speeds in km/s are 4.33, 2.71 and 2.60 along a; 5.14, 2.71 and 2.54 along b; 4.58, 2.60 and 2.54 along c. Over all directions they range from 2.19 to 5.14.", "Debye temperature: 285 K, from a mean speed of 2.82 km/s, which is over the single crystal's directions and weights the slowest waves most.", "Cahill's model gives 0.59 W/(m K) at 300 K for the conductivity that its lattice would have as a glass, which is roughly the least that it could have.", "Slack's formula gives 2.3 W/(m K) at 300 K, for 20 atoms in the primitive cell and a Grüneisen parameter of 1.77, which is only guessed from Poisson's ratio, 0.30. No scattering of phonons was calculated."]}, "run_times": {"this_calculation": ["The learned potential PET-OMat, finite-difference Hessian to precondition DFT's relaxation, 7 runs (20 atoms): 10 to 12 s each on 4 vCPUs (AMD EPYC), summing to 78 s.", "VASP, BEEF-vdW relaxation in a fixed cell for the elastic constants, 7 runs (20 atoms, 48 k-points): from 5.9 min (2 steps) to 13 min (3 steps) on 32 vCPUs, summing to 58 min.", "Together these used 31 vCPU-hours."]}}